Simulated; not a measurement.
{"fragment": "Ti(CH3CH(CH3)O)3(CH3C(CH3)O)", "formula": "TiC12H27O4", "face": "C54-TiSi₂(111)", "about": "Part of a network of reactions for the thermal atomic layer deposition of TiSi2 on itself. The slab was cut from the crystal at rev-vdW-DF2's lattice (a = 4.805, b = 8.267, c = 8.541 Å), and is 6.9 Å thick, with its lowest 42% of atoms held and Si outermost. In rev-vdW-DF2 it had the lowest surface energy of 26 endings of 9 low-index faces that aren't polar, each in its smallest cell, at chemical potentials midway between those of the film's equilibria with its two neighbouring solids. In rev-vdW-DF2's tests of this slab with Cl, CO and an adatom, a finer k-mesh than the energies' moved an energy of adsorption by up to 0.01 eV (1.1%), a wider cell (where the site was the same) by 0.006 eV (0.5%), and more held layers by 0.04 eV (3.5%), where the percentages are of those energies' mean size. The film is taken to be this form of the crystal, though it may grow in another, or be amorphous.", "method": "Plane-wave PAW DFT. rev-vdW-DF2 made the structures and vibrations, from starts that learned potentials proposed, and r²SCAN+rVV10, optB88-vdW and RPBE are single points on those structures. optB88-vdW is close kin to rev-vdW-DF2, so their agreement shows little, and RPBE has no dispersion, so it binds large fragments too weakly. A star marks what is adsorbed. Each fragment is alone in its cell on a clean face, where a film that grows is crowded and rough. Energies are electronic, with no zero-point energy unless they say so. The slab is Ti32Si64, with its lowest 40 atoms held, in a cell of 1.82 nm² by 27.5 Å, with a dipole correction. Its k-mesh is 2×2 shifted for structures and 2×2 shifted for energies, which are extrapolated from a Gaussian smearing of 0.2 eV. Each energy had a search for lower electronic states. rev-vdW-DF2's also tested for a magnet, and the other methods have spin only where it found one. Free molecules and solids were relaxed in rev-vdW-DF2 too, in cells and meshes of their own, and each method has one cutoff for them and the slab. Atoms count as bonded within 1.22 times the sum of their covalent radii plus 0.1 Å, and hollows of different stacking aren't told apart. Wavenumbers are with the slab held still, so by the reduced mass the stretch of a bond to one of its atoms is too low, by up to about half where that atom is much the lighter.", "search": "The learned potential PET-MAD relaxed 112 starts, which were made by docking it at random sites. It then tried 96 changes to the lowest. Another learned potential relaxed 144 more starts. DFT relaxed 4 of the proposed structures.", "known_errors": ["Against 9 binding energies of H, O and small molecules on Ru, Rh and Ir, derived from measurements, the mean absolute error was 0.33 eV (29% of the mean size) in rev-vdW-DF2, 0.49 (43%) in r²SCAN+rVV10, 0.33 (29%) in optB88-vdW and 0.29 (25%) in RPBE. In rev-vdW-DF2, all of them were too strong. RPBE's error is mostly that of NH₃ and two alkanes, which it binds too weakly or not at all. In rev-vdW-DF2, 7 differences between them of over 0.2 eV (0.61 on average) were 25% off, and 100% had the right sign. So rev-vdW-DF2 missed our pass mark (0.2 eV and 25%, with differences under 50% off and 85% right in sign). Trends between faces are barely tested. No measured case had a halogen, a precursor or a large ligand, or was on Mo or a compound.", "In all 26 whole reactions that were checked against tabulated enthalpies (of metal halides, carbonyls and RuO₄), all four methods put the way from the gaseous precursor to the film too far uphill, by a mean 1.6 to 1.9 eV a molecule (47% to 57% of the mean size). Their spread doesn't show this error, and how it's shared among the steps is unknown.", "A random 75 early fragments were searched again, about three times as hard and from another seed. In rev-vdW-DF2 that found a state over 0.1 eV lower (3% of a mean formation energy) in 6 of them, by at most 0.8 eV. The larger ones among them had had about 50 to 65 starts on PET-MAD, where later ones have 112."], "first_starts_that_became_something_else_on_PET-MAD": {"Ti(CH3CH(CH3)O)2(CH3C(CH3)O)* + CH3CH(CH3)O*": 14, "Ti(CH3CH(CH3)O)3* + CH3C(CH3)O*": 9}, "formation_energy_eV": {"reaction": "Ti(solid) + 12 CH4(g) + 4 H2O(g) → Ti(CH3CH(CH3)O)3(CH3C(CH3)O)* + 14.5 H2(g)", "rev-vdW-DF2": 3.24, "r²SCAN+rVV10": 4.01, "optB88-vdW": 2.58, "RPBE": 8.2, "range": "5.62 eV, 125% of their mean size (1.43 eV without RPBE)", "signs": "agree"}, "in_rev-vdW-DF2": {"bonded": "Ti to 2 Si and 1 Ti; O to 1 Si (×2); C to 1 Si", "bonds_to_the_slab_Å": {"Ti1–Si(s)": [2.81, 3.05], "Ti1–Ti(s)": [2.98], "O23–Si(s)": [1.74], "O34–Si(s)": [1.76], "C39–Si(s)": [2.04]}, "own_bonds_Å": {"C2–C6": 1.52, "C6–C8": 1.53, "Ti1–O12": 1.83, "C6–O12": 1.43, "C13–C17": 1.52, "C17–C19": 1.52, "Ti1–O23": 2.15, "C17–O23": 1.47, "C24–C28": 1.52, "C28–C30": 1.52, "Ti1–O34": 2.12, "C28–O34": 1.47, "C35–C39": 1.53, "C39–C40": 1.52, "Ti1–O44": 1.81, "C39–O44": 1.42}, "bader_charge_e": -1.37, "bader_charges_e": {"Ti1": 1.85, "C2": 0.03, "C6": 0.52, "C8": 0.02, "O12": -1.06, "C13": 0.02, "C17": 0.43, "C19": 0.03, "O23": -1.33, "C24": 0.02, "C28": 0.43, "C30": 0.01, "O34": -1.33, "C35": 0.02, "C39": 0.01, "C40": 0.02, "O44": -1.1}, "work_function_eV": {"clean": 4.68, "with_it": 3.88}, "d_band_centre_of_the_bonded_atoms_when_clean_eV": 1.13, "largest_move_of_a_slab_atom_Å": 0.55, "poses_and_their_eV_above_it_on_the_structures_mesh": [["Ti to 2 Si and 1 Ti; O to 1 Si (×2); C to 1 Si", 0.0], ["Ti to 1 Si; O to 1 Si; C to 1 Si", 0.01], ["Ti to 3 Si and 1 Ti; O to 1 Si (×2); C to 1 Si; O to 1 Ti", 0.14], ["Ti to 3 Si; O to 1 Si (×2); C to 1 Si", 0.54]], "structure_Å": "Ti1 0.00 0.00 1.85; C2 2.01 -1.95 4.94; H3 2.55 -1.01 5.09; H4 1.20 -2.02 5.68; H5 2.72 -2.78 5.12; C6 1.44 -2.05 3.53; H7 2.26 -1.97 2.79; C8 0.71 -3.37 3.31; H9 0.25 -3.41 2.31; H10 1.42 -4.21 3.39; H11 -0.08 -3.51 4.06; O12 0.55 -0.95 3.32; C13 -3.19 -2.97 2.87; H14 -2.33 -3.59 3.18; H15 -3.51 -3.31 1.87; H16 -4.02 -3.14 3.57; C17 -2.81 -1.50 2.86; H18 -3.67 -0.90 2.49; C19 -2.40 -1.01 4.24; H20 -2.03 0.02 4.21; H21 -1.62 -1.65 4.67; H22 -3.28 -1.04 4.90; O23 -1.72 -1.28 1.90; C24 2.82 2.70 2.89; H25 1.81 3.12 2.83; H26 3.39 3.02 2.00; H27 3.32 3.11 3.78; C28 2.78 1.18 2.98; H29 2.19 0.87 3.86; C30 4.16 0.55 3.03; H31 4.77 0.87 2.17; H32 4.10 -0.55 3.02; H33 4.68 0.87 3.94; O34 2.01 0.66 1.84; C35 -1.13 3.80 2.82; H36 -0.21 4.09 2.29; H37 -1.79 4.68 2.84; H38 -0.88 3.52 3.85; C39 -1.83 2.64 2.11; C40 -3.12 2.25 2.82; H41 -3.83 3.09 2.78; H42 -3.60 1.39 2.34; H43 -2.93 2.02 3.88; O44 -0.94 1.53 2.08; Ti(s) 0.36 -0.69 -1.02; Si(s) -1.84 -1.30 0.17; Si(s) 2.49 0.48 0.16; Si(s) -2.27 3.23 0.21"}, "run_times": ["a search for a fragment's poses with the learned potential PET-MAD (140 atoms): 2,509 s on 16 vCPUs (Intel Xeon).", "relaxations with a learned potential, and not DFT (140 atoms): 46 s on one shared H100.", "rev-vdW-DF2 relaxation of a slab, 5 runs (96 to 140 atoms): 48 to 1,937 s each on 16 vCPUs (AMD EPYC, Intel Xeon).", "rev-vdW-DF2 single point on a slab, with a search for lower electronic states, 4 runs (96 to 140 atoms): 40 to 387 s each on 16 vCPUs (AMD EPYC).", "r²SCAN+rVV10 single point on a slab, with a search for lower electronic states, 2 runs (96 to 140 atoms): 135 to 328 s each on 16 vCPUs (AMD EPYC, Intel Xeon).", "optB88-vdW single point on a slab, with a search for lower electronic states, 2 runs (96 to 140 atoms): 49 to 180 s each on 16 vCPUs (AMD EPYC, Intel Xeon).", "RPBE single point on a slab, with a search for lower electronic states, 2 runs (96 to 140 atoms): 27 to 56 s each on 16 vCPUs (AMD EPYC, Intel Xeon).", "rev-vdW-DF2 force constants of an adsorbate by finite differences in the DFT code, 8 runs (140 atoms): 966 to 2,607 s each on 16 vCPUs (AMD EPYC, Intel Xeon)."]}